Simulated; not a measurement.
{"formula": "Mg3Au2Zn9", "space_group": "Immm", "property": "relaxed structure and formation energy", "method": {"name": "r²SCAN", "program": "dft", "known_error": "On alloys and other crystals with few anions or none in our tests, it missed measured formation enthalpies by 0.05 eV per atom and volumes by 1.5% on average. Its competing phases and elements may have used any of our builds. Put on one zero, their energies agreed within 0.13 meV per atom in nine of ten, but about one magnetic run in fifty ended in another state."}, "notes": ["The values with spin–orbit coupling rest on a further run, with no atom moved. All the others leave it out.", "The hull is built from a list of measured and predicted phases of these elements, in the same method. Most of those were relaxed by a learned potential and then loosely by DFT, which in a few left the potential's cell as it was.", "In our tests the cohesive energies of 22 transition metals missed by 0.4 eV per atom on average, and a compound carries its elements' errors in proportion.", "The states at the Fermi level are averaged over about 0.1 eV.", "A label such as Mg1 counts that element's sites, in the structure's order.", "The formation energy is relative to hcp Mg, fcc Au and hcp Zn.", "Our list of phases has no other structure of this formula, so none was compared."], "values": {"formation_energy_eV_per_atom": -0.129, "energy_above_hull_meV_per_atom": 90, "cohesive_energy_eV_per_atom": 1.93, "band_gap_eV": 0.0, "states_at_fermi_level_per_eV_per_atom": 0.27, "unenhanced_sommerfeld_coefficient_mJ_per_K2_per_mol_of_atoms": 0.64, "density_g_per_cm3": 7.5, "volume_Å3_per_atom": 16.68, "magnetic_order": "none", "formation_energy_with_spin_orbit_eV_per_atom": -0.137, "band_gap_with_spin_orbit_eV": 0.0, "states_at_fermi_level_with_spin_orbit_per_eV_per_atom": 0.27, "dimensions_of_bonding": 3, "is_polar": false, "nearest_neighbours_Å": {"Zn–Zn": 2.49, "Au–Zn": 2.66, "Mg–Zn": 2.82}, "neighbours": {"Mg1": "12 Zn (4 at 2.82 and 8 at 3.41 Å) and 4 Au at 3.28 Å", "Mg2": "14 Zn at 2.94 to 3.33 Å and 2 Au at 3.00 Å", "Au": "8 Zn (4 at 2.66, 2 at 2.67 and 2 at 2.80 Å) and 4 Mg (2 at 3.00 and 2 at 3.28 Å)", "Zn1": "4 Zn at 2.56 Å, 4 Au at 2.80 Å and 4 Mg at 3.19 Å", "Zn2": "4 Zn (2 at 2.50, 1 at 2.52 and 1 at 2.56 Å), 2 Au at 2.66 Å and 4 Mg (1 at 2.82, 2 at 3.02 and 1 at 3.33 Å) [1 more Zn at 3.18 Å]", "Zn3": "4 Zn (1 at 2.49, 2 at 2.50 and 1 at 2.52 Å), 1 Au at 2.67 Å and 5 Mg (2 at 2.94, 1 at 3.09 and 2 at 3.41 Å) [2 more Zn at 3.25 Å]"}, "shortest_distances_of_other_pairs_Å": {"Au–Au": 3.65, "Mg–Mg": 3.97}, "lowest_mixture_of_other_formulas": [{"formula": "Mg2Zn11", "space_group": "Pm-3", "share_of_atoms": 0.557, "formation_energy_eV_per_atom": -0.084, "structure_is_from": "the Materials Project"}, {"formula": "MgAuZn", "space_group": "Cmcm", "share_of_atoms": 0.386, "formation_energy_eV_per_atom": -0.421, "structure_is_from": "Alexandria"}, {"formula": "AuZn3", "space_group": "Pm-3n", "share_of_atoms": 0.057, "formation_energy_eV_per_atom": -0.18, "structure_is_from": "the Materials Project"}], "energy_above_that_mixture_meV_per_atom": 90}, "structure": {"cell": {"a": 4.24, "b": 8.666, "c": 12.714}, "sites": [["Mg", "2a", 0, 0, 0], ["Mg", "4i", 0, 0, 0.3125], ["Au", "4h", 0, 0.2106, 0.5], ["Zn", "2d", 0.5, 0, 0.5], ["Zn", "8l", 0, 0.269, 0.1252], ["Zn", "8l", 0, 0.3562, 0.3146]], "relaxed_in": "r²SCAN", "before_relaxation": {"source": "a guess, made by putting other elements into a known structure and scaling its cell", "space_group": "Immm", "cell": {"a": 4.225, "b": 9.088, "c": 12.568}, "sites": [["Mg", "2a", 0, 0, 0], ["Mg", "4i", 0, 0, 0.3056], ["Au", "4h", 0, 0.2039, 0.5], ["Zn", "2d", 0.5, 0, 0.5], ["Zn", "8l", 0, 0.2818, 0.1215], ["Zn", "8l", 0, 0.3551, 0.3321]]}}, "notes_on_the_results": {"notes": ["DFT reaches this structure both by itself and after a learned potential has taken the relaxation's first steps. No distortion of lower symmetry was looked for, except any that an order of spins or orbitals brings, so the crystal may be unstable against one.", "No lower state came from starting with parallel spins."]}, "run_times": {"relaxation_and_ground_state": ["The learned potential PET-MAD, first guess at the structure, which DFT may not use (14 atoms): 16 s on 4 vCPUs (AMD EPYC).", "r²SCAN single point, 5 runs (14 atoms): from 12 s (135 k-points, light settings) to 34 s (135 k-points, spin-polarised, light settings) on 4 vCPUs, summing to 1.7 min.", "r²SCAN single point (14 atoms, 400 k-points): 13 s on 16 vCPUs (AMD EPYC).", "r²SCAN relaxation, 3 runs (14 atoms): from 8 s (81 k-points, 5 steps) to 21 s (144 k-points, 9 steps) on 16 vCPUs (AMD EPYC), summing to 46 s.", "r²SCAN single point with band energies (14 atoms, 189 k-points, bands at 168 k-points): 18 s on 16 vCPUs (AMD EPYC).", "r²SCAN single point with density of states (14 atoms, 128 k-points, 1,024-point k-mesh for the density of states): 11 s on 16 vCPUs (AMD EPYC).", "r²SCAN+SOC single point with density of states (14 atoms, 128 k-points, 1,024-point k-mesh for the density of states): 45 s on 16 vCPUs (AMD EPYC).", "Together these used 43 vCPU-minutes."]}}